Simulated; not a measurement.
{"formula": "VRh8", "space_group": "I4/mmm", "property": "magnetic ground state among collinear orders", "method": {"name": "r²SCAN", "program": "dft", "known_error": "On metals of V to Ni other than oxides and halides in our tests, it told rightly whether a magnet has a net moment or is an antiferromagnet in 82 of 96, made strong magnets' net moments 14% too large on average, and gave moments to 13 of 22 that have no magnetic order. Its competing phases and elements may have used one too. Put on one zero, their energies agreed within 0.13 meV per atom in nine of ten, but about one magnetic run in fifty ended in another state."}, "values": {"magnetic_order": "none", "kind_of_order_is_decided_in_this_method": true, "net_moment_μB_per_formula_unit": 0.0}, "structure": {"cell": {"a": 8.051, "c": 3.779}, "sites": [["V", "2a", 0, 0, 0], ["Rh", "8h", 0.3383, 0.3383, 0], ["Rh", "8i", 0.3303, 0, 0]], "relaxed_in": "r²SCAN", "starting_structure": "a calculated one, made by putting other elements into a structure from the Materials Project or the Crystallography Open Database and relaxing it with the learned potential PET-OMat"}, "ground_state": {"method": "r²SCAN", "program": "dft", "energy_above_hull_meV_per_atom": 3}, "notes_on_the_results": {"notes": ["No lower state came from starting with parallel or opposed spins."]}}